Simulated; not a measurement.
{"formula": "Sr6Bi3O2", "space_group": "I4/mmm", "property": "magnetic ground state among collinear orders", "method": {"name": "r²SCAN+rVV10", "program": "dft", "known_error": "On metals with no moment on V to Ni or in an f shell in our tests, it told rightly whether a magnet has a net moment or is an antiferromagnet in 4 of 7, gave moments to 7 of 18 that have no magnetic order, and made weak magnets' moments several times too large. Its competing phases and elements may have used one too. Put on one zero, their energies agreed within 0.13 meV per atom in nine of ten, but about one magnetic run in fifty ended in another state."}, "notes": ["The values leave out spin–orbit coupling."], "values": {"magnetic_order": "none", "kind_of_order_is_decided_in_this_method": true, "net_moment_μB_per_formula_unit": 0.0}, "structure": {"cell": {"a": 5.002, "c": 26.972}, "sites": [["Sr", "4e", 0, 0, 0.3065], ["Sr", "8g", 0, 0.5, 0.0858], ["Bi", "2a", 0, 0, 0], ["Bi", "4e", 0, 0, 0.1779], ["O", "4e", 0, 0, 0.3964]], "relaxed_in": "r²SCAN+rVV10", "starting_structure": "a calculated one from the Alexandria database"}, "ground_state": {"method": "r²SCAN+rVV10", "program": "dft", "energy_above_hull_meV_per_atom": 71}, "notes_on_the_results": {"notes": ["No lower state came from starting with parallel or opposed spins. The first, coarse run had moments, which died in the relaxation.", "Spin–orbit coupling takes the ground state's density of states at the Fermi level from 0.47 to 0.33 per eV per atom."]}}